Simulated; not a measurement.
{"formula": "Mg2Cr3O8", "space_group": "P6_3mc", "property": "magnetic ground state among collinear orders", "method": {"name": "r²SCAN+U (U = 1 eV on Cr)", "program": "dft", "known_error": "On oxides and halides with a U in our tests, it told rightly whether a magnet has a net moment or is an antiferromagnet in 158 of 184, missed measured ordered moments by 0.3 μB on average, and gave an order to 10 of 11 that really have none. Its competing phases and elements may have used any of our builds. Put on one zero, their energies agreed within 0.13 meV per atom in nine of ten, but about one magnetic run in fifty ended in another state."}, "notes": ["The moments are spins alone, and a site's is that within a sphere whose radius is about 0.4 of its atom's shortest bond.", "A label such as O1 counts that element's sites, in the structure's order."], "caution": "Some of these results are doubtful; see the notes after them.", "structure": {"cell": {"a": 5.783, "c": 9.323}, "sites": [["Mg", "2b", "1/3", "2/3", 0], ["Mg", "2b", "1/3", "2/3", 0.402], ["Cr", "6c", 0.163, 0.837, 0.6787], ["O", "2a", 0, 0, 0.069], ["O", "2b", "1/3", "2/3", 0.7903], ["O", "6c", 0.1631, 0.8369, 0.273], ["O", "6c", 0.4805, 0.5195, 0.5595]], "relaxed_in": "r²SCAN+U (U = 1 eV on Cr)", "starting_structure": "a calculated one from the Materials Project"}, "values": {"magnetic_order": "ferromagnetic", "kind_of_order_is_decided_in_this_method": true, "net_moment_μB_per_formula_unit": 6.0, "magnetisation_T": 0.52, "site_moments_μB": {"Cr": 1.78, "O1": 0.06, "O2": 0.04, "O3": -0.16, "O4": -0.05}, "list_of_orders": [{"order": "parallel spins", "energy_meV_per_magnetic_atom": 0}, {"order": "spins opposed in none of the Cr–Cr pairs at 2.83 Å, none at 2.96 Å and half at 4.94 Å", "energy_meV_per_magnetic_atom": 1.4}, {"order": "spins opposed in none of the Cr–Cr pairs at 2.83 Å, none at 2.96 Å and all at 4.94 Å", "energy_meV_per_magnetic_atom": 2.7}, {"order": "spins opposed in none of the Cr–Cr pairs at 2.83 Å, 2/3 at 2.96 Å and none at 4.94 Å", "energy_meV_per_magnetic_atom": 10.0}]}, "ground_state": {"method": "r²SCAN+U", "program": "dft", "energy_above_hull_meV_per_atom": 72}, "notes_on_the_results": {"notes": ["By their coarse meshes of k-points, the list's energies can be several meV off.", "This is the lowest state found from 15 collinear starts. The list's distances and energies, per Cr, are from rougher runs with fewer k-points, on the structure relaxed from parallel spins. With the full k-points, and relaxed only where that promised a gain, the best other state lies 1.4 meV per Cr higher. The list leaves out further states, from +11.6 up.", "The electrons with a U may settle in several states, and this is the lowest that a search found in this cell.", "In our tests on oxides of tetravalent or pentavalent Cr, so narrow a gap in r²SCAN with a U was typically a quarter of HSE06's. So it may be several times too narrow, though the only one that we could set against measurement was too wide."]}}